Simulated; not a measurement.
{"title": "CH₃* + H* → CH₄(g), at the two atoms of one dimer (Ge–CH₃ and Sn–H) on Ge(001)-2×1", "sort": "recombinative desorption", "process": "epitaxy on Ge from the vapour, or its doping, pretreatment or contamination", "equation": "CH₃* + H* → CH₄(g)", "surface": "Ge(001)-2×1: rows of dimers, eight to a cell. It is clean but for the reacting site. The site is the two atoms of one dimer (Ge and Sn), of which the first bears CH₃ and the second H. In the equation, * marks a group on the surface.", "series": [{"series": "recombinative desorption, as the reaction changes (crystal: Ge; face: (001)-2×1; cover of the other sites: none; site: the two atoms of one dimer; site's atoms: Ge and Sn)", "what_changes": "the reaction", "here": "CH₃* + H* → CH₄(g), at the two atoms of one dimer (Ge–CH₃ and Sn–H)"}, {"series": "recombinative desorption, as the site's atoms change (reaction: CH₃* + H* → CH₄(g); crystal: Ge; face: (001)-2×1; cover of the other sites: none; site: the two atoms of one dimer)", "what_changes": "the site's atoms", "here": "at the two atoms of one dimer (Ge–CH₃ and Sn–H)"}, {"series": "recombinative desorption, as the face changes (reaction: CH₃* + H* → CH₄(g); crystal: Ge; cover of the other sites: none; site's atoms: Ge and Sn)", "what_changes": "the face", "here": "(001)-2×1, at the two atoms of one dimer (Ge–CH₃ and Sn–H)"}, {"series": "recombinative desorption, as the cover of the other sites changes (reaction: CH₃* + H* → CH₄(g); crystal: Ge; face: (001)-2×1; at the two atoms of one dimer (Ge–CH₃ and Sn–H))", "what_changes": "the cover of the other sites", "here": "none"}, {"series": "recombinative desorption, as the site changes (reaction: CH₃* + H* → CH₄(g); crystal: Ge; face: (001)-2×1; cover of the other sites: none; site's atoms: Ge and Sn)", "what_changes": "the site", "here": "at the two atoms of one dimer (Ge–CH₃ and Sn–H)"}], "method": {"slab": "The slab has 7 atomic layers, and was built at the bulk's r²SCAN+rVV10 lattice constants. Its lowest two layers are held, as is the underside's ending of H. The top's reconstruction and cover were chosen, and weren't tested against others. For this record DFT relaxed all but the 64 held atoms of the slab's 149 (SnGe₁₁₁CH₃₆), in a periodic cell of 16.00 by 16.00 Å at 90° (2.56 nm²) that is 25 Å high.", "dft": "Plane-wave PAW DFT in our DFT code, with a cutoff of 510 eV (around which the plane waves fade out), the single k-point (0.25, 0.25), Gaussian smearing of 0.02 eV and a dipole correction. Each gas is one molecule in a box, at the same cutoff. Structures were converged on r²SCAN+rVV10's own forces, to 0.03 eV/Å unless a doubt says otherwise, by our optimiser, in which a learned potential only chooses the next point. Each energy is then a single point with a search for lower electronic states, magnetic ones included. The values in HSE06-D3(BJ), rev-vdW-DF2 and RPBE are such single points on r²SCAN+rVV10's structures, and not those methods' own minima or saddles. RPBE has no dispersion term, so can put a state that dispersion binds, as it does a large adsorbed molecule, far too high.", "search": "Paths were searched with the potential PET-MAD (PET-MAD-S 1.6, learned from r²SCAN without spin), with D3(BJ) added. From 2 choices of reacting atoms it relaxed 189 poses with the bonds half made, tried to climb from 2 of them to saddles, and drove the bonds from 20 other starts, and found 14 paths, repeats included. One of the lowest paths was then tried in DFT. Each saddle has a negative curvature in DFT, and was followed down on both sides. A lower path, or another reaction altogether, may exist.", "zero_point_terms": "They are harmonic, from the vibrations of 11 atoms at and around the reacting bonds, with all the others held. Each is for r²SCAN+rVV10's own states, and needn't suit a method whose value is between others.", "warnings": "The optimiser's points go through the program's interface for dynamics, which can warn of a trajectory's energy whenever the search jumps to an unrelated structure. A real change of electronic state at a given structure shows against its single point, and is then listed as a doubt."}, "known_errors": ["This sort of step missed our check against measurements. Against 6 measured barriers to the desorption of H₂ from Si, Ge and diamond, and of HCl and HBr from Ge, with zero-point terms added and the lowest of our mechanisms for each, r²SCAN+rVV10 was off by 0.33 eV on average (15% of their mean size), and too high in 4. On the same structures the error was 0.34 eV (15%) in HSE06-D3(BJ), 0.43 eV (19%) in rev-vdW-DF2, 0.49 eV (21%) in RPBE. Of 8 differences over 0.3 eV between those cases, r²SCAN+rVV10 had the right sign in 8, and was off by 0.63 eV (39%) on average. Most of the references rest on desorption peaks with an assumed prefactor, and are uncertain by about 15%. The largest misses, on diamond, are each for one mechanism. ", "In 94 random steps of this kind, a second search with two to four times the tries found a path more than 0.1 eV lower, or one with no barrier, in 6, where barriers averaged 1.0 eV. Six slower ones hadn't ended, and neither search can find a mechanism that wasn't among its routes.", "On our structures, mostly of non-metals, VASP's single points repeated 133 of r²SCAN+rVV10's barriers to 0.008 eV on average (1% of their mean size), and 159 reaction energies to 0.012 eV (1%). A finer k-mesh moved such values by under 0.01 eV on average (under 1%), and by 0.17 eV at most.", "Energies are electronic ones, extrapolated to no smearing, with no zero-point, thermal or entropy terms and no spin–orbit coupling. They hold for this slab and coverage, and the slab's size wasn't varied for this case."], "doubts": ["Some of these results are doubtful; see the notes after them."], "reacting_bonds": {"site_and_mechanism": "the two groups join and leave", "bonds_to_form": ["C146–H145"], "bonds_to_break": ["Ge11–C146", "Sn12–H145"], "pairs_that_the_search_drew_together": ["Ge11–H145"]}, "outcome": "One saddle was found on the path.", "values": [{"quantity": "barrier", "definition": "The energy of the saddle less that of the surface before the step. The path itself starts 0.28 eV above the latter, and no barrier between those two was calculated.", "eV": {"r²SCAN+rVV10": 1.81, "HSE06-D3(BJ)": 1.84, "rev-vdW-DF2": 1.55, "RPBE": 1.59}, "agreement": "The slab's 3 methods with dispersion span 0.29 eV, or 16% of r²SCAN+rVV10's value.", "zero_point_term_to_add_eV": {"r²SCAN+rVV10": -0.05}}, {"quantity": "reverse barrier", "definition": "The energy of the saddle less that of the path's end.", "eV": {"r²SCAN+rVV10": 1.49, "HSE06-D3(BJ)": 1.58, "rev-vdW-DF2": 1.55, "RPBE": 1.67}, "agreement": "The slab's 3 methods with dispersion span 0.09 eV, or 6% of r²SCAN+rVV10's value.", "zero_point_term_to_add_eV": {"r²SCAN+rVV10": -0.11}}, {"quantity": "reaction energy", "definition": "The energy of the products apart less that of the surface before the step. It's negative where the step releases energy. The surface after is the lowest of 3 relaxed forms.", "eV": {"r²SCAN+rVV10": 0.51, "HSE06-D3(BJ)": 0.49, "rev-vdW-DF2": 0.15, "RPBE": -0.18}, "agreement": "The slab's 3 methods with dispersion agree on the sign, and span 0.36 eV, or 71% of r²SCAN+rVV10's value. RPBE, without dispersion, has the opposite sign to r²SCAN+rVV10.", "zero_point_term_to_add_eV": {"r²SCAN+rVV10": 0.04}}, {"quantity": "reaction energy before anything leaves", "definition": "The energy of the path's end less that of the surface before the step.", "eV": {"r²SCAN+rVV10": 0.32, "HSE06-D3(BJ)": 0.26, "rev-vdW-DF2": 0.0, "RPBE": -0.07}, "agreement": "The slab's 3 methods with dispersion span 0.32 eV, or 100% of r²SCAN+rVV10's value. RPBE, without dispersion, has the opposite sign to r²SCAN+rVV10.", "zero_point_term_to_add_eV": {"r²SCAN+rVV10": 0.07}}, {"quantity": "desorption energy of what leaves", "definition": "The energy of the products apart less that of the path's end. It includes the surface's relaxation afterwards, and no barrier to it was searched for.", "eV": {"r²SCAN+rVV10": 0.19, "HSE06-D3(BJ)": 0.23, "rev-vdW-DF2": 0.15, "RPBE": -0.11}, "agreement": "The slab's 3 methods with dispersion agree on the sign, and span 0.08 eV, or 42% of r²SCAN+rVV10's value. RPBE, without dispersion, has the opposite sign to r²SCAN+rVV10.", "zero_point_term_to_add_eV": {"r²SCAN+rVV10": -0.02}}], "rate_constants": {"about": "log₁₀ of rates in s⁻¹ over one saddle at one site, by harmonic transition-state theory. Each takes its method's energies, and r²SCAN+rVV10's quantum vibrations of the atoms that the zero-point terms cover, with those under 50 cm⁻¹ raised to that. The spread is that of the methods with dispersion. It isn't the whole error, since tunnelling, other paths, anharmonic motion and the other atoms' entropy are left out. None is given where a barrier is too low for the theory, or from a molecule that the method binds by under 3kT. They haven't been checked against measurements, and aren't rates of growth or etching.", "tables": [{"of": "From the surface before the step over the saddle.", "rates": [{"celsius": 300, "log10_per_second": {"r²SCAN+rVV10": -2.2, "HSE06-D3(BJ)": -2.5, "rev-vdW-DF2": 0.1, "RPBE": -0.3}, "spread_in_decades": 2.6}, {"celsius": 400, "log10_per_second": {"r²SCAN+rVV10": 0.1, "HSE06-D3(BJ)": -0.1, "rev-vdW-DF2": 2.1, "RPBE": 1.7}, "spread_in_decades": 2.2}, {"celsius": 500, "log10_per_second": {"r²SCAN+rVV10": 1.9, "HSE06-D3(BJ)": 1.7, "rev-vdW-DF2": 3.6, "RPBE": 3.3}, "spread_in_decades": 1.9}]}, {"of": "Backwards from the path's end over the saddle. The molecule can desorb instead, so this doesn't rank gases by how readily they react.", "rates": [{"celsius": 300, "log10_per_second": {"r²SCAN+rVV10": -1.3, "HSE06-D3(BJ)": -2.1, "rev-vdW-DF2": null, "RPBE": null}}, {"celsius": 400, "log10_per_second": {"r²SCAN+rVV10": null, "HSE06-D3(BJ)": -0.2, "rev-vdW-DF2": null, "RPBE": null}}, {"celsius": 500, "log10_per_second": {"r²SCAN+rVV10": null, "HSE06-D3(BJ)": 1.2, "rev-vdW-DF2": null, "RPBE": null}}]}]}, "states": {"about": "All of these are r²SCAN+rVV10's, unless a key names another method. An atom's number is its place in the cell, and a bonded neighbour is any atom within about 1.3 times the sum of the covalent radii, which at a saddle can be a mere contact. Energies count from the surface before the step, with any arriving gas far away. An imaginary wavenumber is from DFT's curvature along a direction that the optimiser's model gave, so its size is a lower limit. Stiff vibrations are the harmonic ones above 1300 cm⁻¹, of the atoms around the reacting bonds alone. Bader's charges are left out where their basins were doubtful, and on a slab with covalent bonds between like atoms, where their signs can mislead. Löwdin's are on another scale, and are too positive by the electrons that their orbitals miss, as their mean shows. A slab's gap and edges are those of the whole thin slab at its k-points, surface states and underside included, so they aren't the material's own. Those points omit Γ, so they can overstate even the slab's gap, and serve only to compare states. Where a molecule has no bound empty level, its LUMO is a state of its box. The dipole is the whole cell's, and is positive where its positive end is on top.", "in_order": [{"state": "the surface before the step", "is": "a minimum", "energy_eV": 0.0, "lengths_Å": {"C146–H145": 4.24, "Ge11–C146": 1.97, "Sn12–H145": 1.72, "Ge11–H145": 3.81}, "stiff_vibrations_per_cm": [1447, 1449, 1842, 3029, 3116, 3132], "bonded_neighbours_Å": {"Ge11": "C146 1.97, Ge23 2.46, Ge27 2.46, Sn12 2.68", "Sn12": "H145 1.72, Ge28 2.63, Ge24 2.63, Ge11 2.68", "H145": "Sn12 1.72", "C146": "H148 1.09, H149 1.09, H147 1.09, Ge11 1.97"}, "loewdin_charges_e": {"Ge11": 0.23, "Sn12": 0.34, "H145": -0.08, "C146": -0.67, "mean of all atoms": 0.03}, "gap_eV": {"r²SCAN+rVV10": 0.74, "HSE06-D3(BJ)": 1.09}, "band_edges_from_the_vacuum_eV": {"r²SCAN+rVV10": {"highest_filled": -5.05, "lowest_empty": -4.31}, "HSE06-D3(BJ)": {"highest_filled": -5.15, "lowest_empty": -4.06}}, "dipole_e_Å": 0.02}, {"state": "the path's start", "is": "a minimum", "energy_eV": 0.28, "lengths_Å": {"C146–H145": 2.78, "Ge11–C146": 1.96, "Sn12–H145": 1.99, "Ge11–H145": 1.66}, "other_bonds_since_the_reactants": "Ge11–Sn12 parted"}, {"state": "the saddle", "is": "a saddle", "energy_eV": 1.81, "lengths_Å": {"C146–H145": 1.57, "Ge11–C146": 2.21, "Sn12–H145": 2.32, "Ge11–H145": 1.64}, "angles_deg": {"Ge11–C146–H145": 48, "Sn12–H145–C146": 178}, "imaginary_wavenumber_per_cm": 1201, "stiff_vibrations_per_cm": [1432, 1452, 1678, 3021, 3114, 3159], "bonded_neighbours_Å": {"Ge11": "H145 1.64, C146 2.21, Ge23 2.45, Ge27 2.45, Sn12 2.95", "Sn12": "Ge28 2.72, Ge24 2.72, Ge11 2.95", "H145": "Ge11 1.64", "C146": "H147 1.09, H149 1.09, H148 1.09, Ge11 2.21"}, "loewdin_charges_e": {"Ge11": 0.18, "Sn12": 0.08, "H145": 0.16, "C146": -0.6, "mean of all atoms": 0.03}, "gap_eV": {"r²SCAN+rVV10": 0.76, "HSE06-D3(BJ)": 1.11}, "dipole_e_Å": 0.1}, {"state": "the path's end", "is": "a minimum", "energy_eV": 0.32, "lengths_Å": {"C146–H145": 1.09, "Ge11–C146": 3.27, "Sn12–H145": 3.87, "Ge11–H145": 2.92}, "bonded_neighbours_Å": {"Ge11": "Ge27 2.44, Ge23 2.44, Sn12 2.75", "Sn12": "Ge28 2.72, Ge24 2.72, Ge11 2.75", "H145": "C146 1.09", "C146": "H149 1.09, H147 1.09, H148 1.09, H145 1.09"}, "loewdin_charges_e": {"Ge11": 0.16, "Sn12": 0.09, "H145": 0.2, "C146": -0.64, "mean of all atoms": 0.03}, "gap_eV": {"r²SCAN+rVV10": 0.74, "HSE06-D3(BJ)": 1.09}, "dipole_e_Å": 0.0}, {"state": "the surface after the step", "is": "a minimum", "bonded_neighbours_Å": {"Ge11": "Ge27 2.43, Ge23 2.43, Sn12 2.75", "Sn12": "Ge24 2.72, Ge28 2.72, Ge11 2.75"}, "loewdin_charges_e": {"Ge11": 0.14, "Sn12": 0.09, "mean of all atoms": 0.03}, "gap_eV": {"r²SCAN+rVV10": 0.74, "HSE06-D3(BJ)": 1.08}, "band_edges_from_the_vacuum_eV": {"r²SCAN+rVV10": {"highest_filled": -5.12, "lowest_empty": -4.38}, "HSE06-D3(BJ)": {"highest_filled": -5.21, "lowest_empty": -4.13}}, "dipole_e_Å": -0.07}, {"state": "the leaving gas", "is": "a molecule of CH₄", "lengths_Å": {"C146–H145": 1.09}, "bonded_neighbours_Å": {"H145": "C146 1.09", "C146": "H147 1.09, H145 1.09, H148 1.09, H149 1.09"}, "loewdin_charges_e": {"H145": 0.21, "C146": -0.65, "mean of all atoms": 0.04}, "homo_lumo_gap_eV": {"r²SCAN+rVV10": 9.73, "HSE06-D3(BJ)": 10.18}}]}, "structures": {"about": "Positions in Å of the reacting groups and the atoms that hold them, with the vacuum along +z. The slab is periodic in its plane, so two bonded atoms may be printed a cell apart. The minima and saddles are r²SCAN+rVV10's.", "the path's start": "Ge11 8.19 8.00 15.32; Sn12 11.76 8.00 15.98; Ge23 8.08 5.87 14.10; Ge24 11.92 6.06 14.10; Ge27 8.08 10.12 14.10; Ge28 11.92 9.94 14.10; H145 9.77 8.00 15.83; C146 7.28 8.00 17.05; H147 7.51 8.91 17.60; H148 6.20 7.95 16.88; H149 7.58 7.13 17.63", "the saddle": "Ge11 8.57 8.00 15.08; Sn12 11.38 8.00 15.98; Ge23 8.10 5.81 14.08; Ge24 11.88 6.07 14.12; Ge27 8.10 10.19 14.08; Ge28 11.88 9.93 14.12; H145 9.15 7.99 16.61; C146 7.66 8.02 17.08; H147 7.77 8.97 17.59; H148 6.63 7.92 16.72; H149 7.89 7.18 17.74", "the path's end": "Ge11 8.88 8.00 14.98; Sn12 11.44 8.00 16.00; Ge23 8.07 5.87 14.11; Ge24 11.93 6.08 14.13; Ge27 8.07 10.13 14.12; Ge28 11.93 9.92 14.13; H145 8.00 7.64 17.74; C146 6.95 7.92 17.62; H147 6.87 8.96 17.29; H148 6.48 7.27 16.88; H149 6.44 7.81 18.57"}, "notes_on_the_results": {"doubts": ["As relaxed, the path's start differs from the surface as it was built and described: it has gained 1 Ge–H bond and has lost 1 Ge–Sn bond."]}, "run_times": ["relaxations with the learned potential PET-MAD and D3(BJ) (149 atoms): 37 s on 8 vCPUs (AMD EPYC).", "r²SCAN+rVV10 relaxation in our DFT code, with the learned potential PET-MAD choosing the steps, 6 runs (144 to 149 atoms): 66 to 210 s each on 16 vCPUs (AMD EPYC, Intel Xeon).", "r²SCAN+rVV10 single point in our DFT code, with a search for lower electronic states, 10 runs (144 to 149 atoms): 248 to 2,412 s each on 16 vCPUs (AMD EPYC, AMD EPYC 9755, Intel Xeon).", "search for the step's paths with the learned potential PET-MAD and D3(BJ) (149 atoms): 3,838 s on 16 vCPUs (AMD EPYC).", "r²SCAN+rVV10 search for saddles and their ends in our DFT code, with the learned potential PET-MAD choosing the steps (149 atoms): 1,113 s on 16 vCPUs (AMD EPYC).", "r²SCAN+rVV10 relaxation of a molecule in our DFT code, with the learned potential PET-MAD choosing the steps (5 atoms): 18 s on 8 vCPUs (AMD EPYC).", "r²SCAN+rVV10 single point of a molecule in our DFT code, with a search for lower electronic states (5 atoms): 21 s on 8 vCPUs (AMD EPYC 9755).", "rev-vdW-DF2 single point of a molecule in our DFT code, with a search for lower electronic states (5 atoms): 12 s on 8 vCPUs (AMD EPYC).", "RPBE single point of a molecule in our DFT code, with a search for lower electronic states (5 atoms): 7 s on 8 vCPUs (AMD EPYC 9755).", "HSE06-D3(BJ) single point of a molecule in our DFT code, with a search for lower electronic states (5 atoms): 11 s on 8 vCPUs (AMD EPYC).", "rev-vdW-DF2 single point in our DFT code, with a search for lower electronic states (149 atoms): 231 s on 16 vCPUs (AMD EPYC).", "RPBE single point in our DFT code, with a search for lower electronic states (149 atoms): 343 s on 16 vCPUs (Intel Xeon).", "HSE06-D3(BJ) single point in our DFT code, with a search for lower electronic states (149 atoms): 42 s on one H100.", "rev-vdW-DF2 single points on 3 structures in our DFT code, with a search for lower electronic states (149 atoms): 599 s on 16 vCPUs (AMD EPYC).", "RPBE single points on 3 structures in our DFT code, with a search for lower electronic states (149 atoms): 629 s on 16 vCPUs (Intel Xeon).", "HSE06-D3(BJ) single points on 3 structures in our DFT code, with a search for lower electronic states (149 atoms): 112 s on one H100.", "r²SCAN+rVV10 force constants by finite differences in our DFT code, 4 runs (144 to 149 atoms): 1,353 to 6,464 s each on 16 vCPUs (AMD EPYC, Intel Xeon, Intel Xeon 6975P-C).", "r²SCAN+rVV10 force constants by finite differences in our DFT code (5 atoms): 138 s on 8 vCPUs (AMD EPYC 9755)."]}